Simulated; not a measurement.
{"formula": "La2Zn2Ge", "space_group": "C2/m", "property": "magnetic ground state among collinear orders", "method": {"name": "r²SCAN", "program": "dft", "known_error": "On metals with no moment on V to Ni or in an f shell in our tests, it told rightly whether a magnet has a net moment or is an antiferromagnet in 4 of 7, gave moments to 7 of 18 that have no magnetic order, and made weak magnets' moments several times too large. Its competing phases and elements may have used any of our builds. Put on one zero, their energies agreed within 0.13 meV per atom in nine of ten, but about one magnetic run in fifty ended in another state."}, "notes": ["The moments are spins alone, and a site's is that within a sphere whose radius is about 0.4 of its atom's shortest bond.", "A label such as La1 counts that element's sites, in the structure's order."], "caution": "Some of these results are doubtful; see the notes after them.", "structure": {"cell": {"a": 11.536, "b": 4.216, "c": 11.445, "beta": 114.75}, "sites": [["La", "4i", 0.097, 0, 0.3975], ["La", "4i", 0.2992, 0, 0.8616], ["Zn", "4i", 0.0317, 0, 0.9104], ["Zn", "4i", 0.3684, 0, 0.3761], ["Ge", "4i", 0.4264, 0, 0.1815]], "relaxed_in": "r²SCAN", "starting_structure": "a calculated one from the Alexandria database"}, "values": {"magnetic_order": "ferromagnetic", "kind_of_order_is_decided_in_this_method": false, "net_moment_μB_per_formula_unit": 0.9, "magnetisation_T": 0.083, "site_moments_μB": {"La1": 0.14, "La2": 0.14, "Zn1": 0.04}, "spin_polarisation_at_fermi_level_percent": -1, "list_of_orders": [{"order": "parallel spins", "energy_meV_per_magnetic_atom": 0}, {"order": "no moments", "energy_meV_per_magnetic_atom": 10.9}]}, "ground_state": {"method": "r²SCAN", "program": "dft", "energy_above_hull_meV_per_atom": 74}, "notes_on_the_results": {"notes": ["By their coarse meshes of k-points, the list's energies can be several meV off.", "The polarisation is averaged over about 0.1 eV, and is negative since it favours the minority spin.", "The magnetic order is undecided, since the lowest states are too close to rank with confidence. One of them has no moments, and the values are for another. DFT often gives a metal weak moments that the real one lacks, so this one's may not be real.", "No state is clearly lower than this one, of those found from seven collinear starts. The list's distances and energies, per La, are from rougher runs with fewer k-points, on the structure relaxed from parallel spins. With the two compared states relaxed and with the full k-points, the best other state lies 2.8 meV per La higher. One rougher run, whose opposed spins are slight within the atomic spheres, ended 0.6 meV per La above parallel spins, and isn't counted among the other states."]}}